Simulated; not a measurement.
{"material": "A free film of monoclinic (P2₁/c) HfO2 with (111) faces, 8 layers of cations thick, at its crystal's own lattice, with 4 × (H2O taken up) on each face of the cell", "series": ["A free film of monoclinic (P2₁/c) HfO2 with (111) faces, 8 layers of cations thick, at its crystal's own lattice, with both faces ended alike. What changes is the ending.", "A free film of monoclinic (P2₁/c) HfO2 with (111) faces, at its crystal's own lattice, with 4 × (H2O taken up) on each face of the cell. What changes is the thickness.", "A free film of HfO2 with faces that come from the fluorite cube's {111}, 8 layers of cations thick, at its crystal's own lattice, with 4 × (H2O taken up) on each face of the cell. What changes is the phase and its face.", "A free film of a compound in the phase monoclinic (P2₁/c) with (111) faces, 8 layers of cations thick, at its crystal's own lattice, with 4 × (H2O taken up) on each face of the cell. What changes is the compound."], "method": "Plane-wave PAW DFT in VASP 6.6.1, with static nuclei and a 600 eV cutoff, on a neutral periodic film of Hf32O72H16 with 14 Å of vacuum and a dipole correction. It was cut from the crystal's r²SCAN+rVV10 structure (indexed on a cell of 5.087, 5.183 and 5.249 Å at 90.0°, 99.3° and 90.0°), with a face of 7.262 × 7.377 Å at 114.9°. Energies are on a 1×2 k-mesh that is shifted off Γ. Levels are on a 2×2 one with Γ, which can miss a band's edge, and so are HSE06's energies, as differences from r²SCAN+rVV10's. One-shot HSE06 is HSE06's energy and levels on r²SCAN+rVV10's orbitals, without self-consistency. There is no vibrational energy, substrate or electrode. The learned potential PET-MAD, with an electrostatic term of ours, relaxed 723 arrangements of a face on 1 cut of the crystal, with the inside held, and then 48 whole films. It also relaxed 3 starts made from the forms that like films take at another thickness or strain, in a smaller cell or in a like compound. With steps from PET-MAD, r²SCAN+rVV10 relaxed 4 structures, and this is the lowest that keeps the phase. The others ended +0.06, +0.11 and +0.25 eV from it. No larger cell was searched, and no other phase unless this film or a like one fell into it. Every atom was free, with no symmetry. The other functionals' values are single points on that structure and on its crystal's. By our own marks, a film keeps its phase if at most a twentieth of its middle layers' bonds break, as few are new, and as vectors they lie within 0.42 Å of the crystal's on average. A bond that moves by over 1.2 Å counts as broken.", "known_errors": ["r²SCAN+rVV10's adsorption energies of water, with no vibrations, against 10 heats measured on oxides' powders: 39% off on average (our mark is 25%), and 10 are too large in size; the changes between them are 59% off (mark 50%), and 26 of 33 go the right way. This missed our marks.", "r²SCAN+rVV10's adsorption energies of water and ammonia, with no vibrations, against 6 from thermal desorption off single faces of TiO2 and MgO: 24% off on average (our mark is 25%), and 5 are too large in size; the changes between them are 40% off (mark 50%), and 6 of 6 go the right way. This met our marks.", "r²SCAN+rVV10's surface energies with water, against 7 measured on powders: 62% off on average (our mark is 25%), and 0 are too large in size; the changes between them are 92% off (mark 50%), and 13 of 17 go the right way. This missed our marks.", "The crystals' ionisation energies in HSE06, one-shot or self-consistent, against 9 from photoemission on oxides and GaN: 7% off on average (our mark is 10%), and 3 are too large in size; the changes between them are 71% off (mark 50%), and 24 of 27 go the right way. This missed our marks.", "A search with twice the effort, from another seed, found a lower form, by over 0.02 J/m², in 3 of 34 films with an ending or moved ions that keep their phase. The largest gain was 0.09 J/m², or 8% of their mean surface energy.", "The records give the forms so found, but a film with no such start may have missed as much.", "With hydrogen on the faces, the levels depend on which of several nearly tied arrangements is lowest. In 33 of our first 94 watered films with several forms, those within 0.1 eV of each other differed by over 0.5 eV in the vacuum's step, and by up to 1.9 eV, or 30% of an ionisation energy.", "In PBEsol, Quantum ESPRESSO's energies for each area differ from VASP's by 1.1% on average, in 82 of our bare films.", "On average over the 348 of our bare HfO2 films that had both, one-shot HSE06 differs from self-consistent HSE06 by 0.3% in the energy for each area, +0.05 eV (+0.6%) in the ionisation energy and +0.13 eV (+2.5%) in the gap.", "Another code, our DFT code, with its own PAW files, puts the polar, antipolar and tetragonal crystals' r²SCAN+rVV10 energies over the monoclinic's within 2.1 meV per cation of VASP's, and within 3.5%."], "thickness_at_the_crystal's_density_nm": 2.25, "r²SCAN+rVV10_phase": "Of the 140 bonds that its middle has as cut, it has broken 0, and it has made 0 new. As vectors they lie 0.02 Å from the crystal's. The coordination there is 6.8. So it keeps its phase.", "energies": {"about": "The film's energy over that of its crystal and the gases, for the area of its two faces, so it's their mean. The cell takes up 8 H2O, as free molecules at 0 K.", "surface_energy_J_per_m2": {"r²SCAN+rVV10": -0.156, "r²SCAN": -0.192, "PBEsol": -0.239, "LDA": -0.533, "one-shot HSE06": -0.066}, "the_compound's_usual_phase": "monoclinic (P2₁/c)", "the_film's_energy_over_that_phase's_crystal_and_the_gases_meV_per_cation": {"r²SCAN+rVV10": -29.5, "r²SCAN": -36.4, "PBEsol": -45.4, "LDA": -101.1, "one-shot HSE06": -12.5}, "coverage": "8.23 × (H2O taken up) per nm²", "energy_of_the_change_from_the_bare_film_eV": {"for": "each (H2O taken up)", "r²SCAN+rVV10": -1.43, "r²SCAN": -1.272, "PBEsol": -1.244, "LDA": -1.652, "one-shot HSE06": -1.074, "methods_agree_on_the_sign": "yes"}}, "r²SCAN+rVV10_stress": {"about": "The film's stress beyond its crystal's, as the mean of its two faces. It's positive where a face would shrink, and x is along the cell's first axis.", "surface_stress_N_per_m": {"xx": 1.29, "yy": -0.54, "xy": -0.32}}, "levels_eV": {"the_top's_vacuum_over_the_bottom's": {"r²SCAN+rVV10": 0.0, "r²SCAN": 0.0, "PBEsol": 0.0, "LDA": 0.0}, "about_the_edges": "Against the vacuum beside each face. The film's own edges are its last filled and first empty levels, wherever in the film they lie. The crystal's edges are those of the bulk, placed by the mean potential at the middle layers' cations, so they leave out surface states and confinement.", "the_film's_own_edges": {"r²SCAN+rVV10": {"top": {"ionisation_energy": 6.32, "electron_affinity": 1.69}, "bottom": {"ionisation_energy": 6.31, "electron_affinity": 1.69}, "gap": 4.62}, "one-shot HSE06": {"top": {"ionisation_energy": 7.05, "electron_affinity": 1.23}, "bottom": {"ionisation_energy": 7.05, "electron_affinity": 1.23}, "gap": 5.82}}, "the_crystal's_edges": {"r²SCAN+rVV10": {"top": {"ionisation_energy": 6.32, "electron_affinity": 1.76}, "bottom": {"ionisation_energy": 6.32, "electron_affinity": 1.76}, "gap": 4.56}, "one-shot HSE06": {"top": {"ionisation_energy": 7.05, "electron_affinity": 1.3}, "bottom": {"ionisation_energy": 7.05, "electron_affinity": 1.3}, "gap": 5.75}}, "change_in_the_crystal's_ionisation_energy_from_the_bare_film_as_the_faces'_mean": {"r²SCAN+rVV10": -1.07, "one-shot HSE06": -1.08, "methods_agree_on_the_sign": "yes"}}, "r²SCAN+rVV10_structure": {"about": "Coordinations are Hoppe's effective ones, with their weighted bond lengths. An anion's charge is Bader's, with its hydrogens'. A face's anions are those down to 1.2 Å under its outer layer of cations.", "space_group_within_0.05_A": "P-1", "its_cut_leaves_two_like_faces": true, "the_crystal": {"coordination": 6.8, "bond_A": 2.125, "bader_charge_e": 2.65, "anions": ["4 O on 3 cations at 2.08 Å, -1.30 e", "4 O on 4 cations at 2.19 Å, -1.35 e"]}, "layers_of_cations_from_the_top": {"coordination": [6.7, 6.7, 6.8, 6.7, 6.7, 6.8, 6.7, 6.7], "bond_A": [2.128, 2.123, 2.125, 2.125, 2.125, 2.125, 2.123, 2.128], "bader_charge_e": [2.66, 2.65, 2.65, 2.65, 2.65, 2.65, 2.65, 2.66]}, "spacings_between_them_A": [2.816, 2.815, 2.812, 2.812, 2.812, 2.815, 2.816], "their_changes_from_the_crystal's_percent": [0.2, 0.2, 0.1, 0.1, 0.1, 0.2, 0.2], "each_face's_anions_and_any_foreign_ones_inside": {"top": ["4 O on 3 cations at 2.10 Å, -1.31 e", "2 O on 4 cations at 2.17 Å, -1.34 e", "2 OH on 1 cation at 2.11 Å, -0.70 e", "2 OH on 2 cations at 2.14 Å, -0.69 e", "2 OH2 on 1 cation at 2.37 Å, +0.02 e"], "bottom": ["4 O on 3 cations at 2.10 Å, -1.31 e", "2 O on 4 cations at 2.17 Å, -1.34 e", "2 OH on 1 cation at 2.11 Å, -0.69 e", "2 OH on 2 cations at 2.14 Å, -0.69 e", "2 OH2 on 1 cation at 2.37 Å, +0.02 e"]}, "cell_A": [[7.262, 0.0, 0.0], [-3.105, 6.691, 0.0], [0.0, 0.0, 38.7]], "fractional_positions": {"H": "0.9107 0.1740 0.8193; 0.7953 0.9437 0.8189; 0.6901 0.4494 0.8164; 0.1754 0.7658 0.8138; 0.9503 0.7440 0.8124; 0.4427 0.6384 0.8065; 0.3549 0.3180 0.8012; 0.4139 0.8925 0.7864; 0.0572 0.2892 0.2136; 0.1161 0.8637 0.1988; 0.0284 0.5433 0.1935; 0.5209 0.4380 0.1877; 0.2957 0.4161 0.1862; 0.7811 0.7327 0.1836; 0.6744 0.2369 0.1811; 0.5615 0.0064 0.1807", "O": "0.7773 0.0657 0.8160; 0.0924 0.8424 0.8110; 0.6706 0.5530 0.8039; 0.3341 0.6671 0.7968; 0.2328 0.2661 0.7873; 0.9042 0.3847 0.7756; 0.4463 0.0238 0.7742; 0.8518 0.8780 0.7632; 0.0945 0.7120 0.7413; 0.4845 0.5433 0.7373; 0.0446 0.2024 0.7308; 0.6788 0.2985 0.7242; 0.6071 0.9360 0.7121; 0.2591 0.0394 0.7058; 0.8103 0.6843 0.6996; 0.2093 0.5319 0.6957; 0.4479 0.3632 0.6682; 0.8491 0.2059 0.6638; 0.3957 0.8534 0.6577; 0.0567 0.9627 0.6506; 0.9653 0.5916 0.6396; 0.6250 0.6989 0.6333; 0.1736 0.3535 0.6273; 0.5715 0.1883 0.6225; 0.8123 0.0224 0.5956; 0.2098 0.8574 0.5906; 0.7580 0.5108 0.5849; 0.4218 0.6206 0.5778; 0.3245 0.2477 0.5676; 0.9877 0.3569 0.5604; 0.5369 0.0119 0.5548; 0.9333 0.8453 0.5499; 0.1753 0.6796 0.5228; 0.5720 0.5128 0.5179; 0.1210 0.1678 0.5123; 0.7847 0.2775 0.5050; 0.6867 0.9042 0.4949; 0.3503 0.0139 0.4877; 0.8993 0.6688 0.4821; 0.2960 0.5021 0.4772; 0.5380 0.3364 0.4501; 0.9344 0.1698 0.4452; 0.4836 0.8249 0.4396; 0.1467 0.9340 0.4324; 0.0496 0.5612 0.4222; 0.7133 0.6710 0.4151; 0.2615 0.3243 0.4093; 0.6591 0.1594 0.4044; 0.8998 0.9934 0.3775; 0.2977 0.8284 0.3727; 0.8463 0.4829 0.3667; 0.5060 0.5903 0.3604; 0.4146 0.2191 0.3493; 0.0756 0.3285 0.3423; 0.6222 0.9759 0.3362; 0.0233 0.8186 0.3318; 0.2619 0.6500 0.3043; 0.6610 0.4976 0.3004; 0.2121 0.1424 0.2941; 0.8641 0.2458 0.2879; 0.7923 0.8833 0.2758; 0.4266 0.9795 0.2692; 0.9867 0.6385 0.2627; 0.3767 0.4699 0.2587; 0.6194 0.3039 0.2368; 0.0248 0.1580 0.2258; 0.5669 0.7972 0.2244; 0.2384 0.9158 0.2127; 0.1370 0.5146 0.2032; 0.8007 0.6291 0.1961; 0.3787 0.3395 0.1890; 0.6940 0.1159 0.1840", "Hf": "0.1596 0.0093 0.7571; 0.7424 0.0989 0.7556; 0.1971 0.4921 0.7535; 0.7661 0.5642 0.7519; 0.5338 0.6737 0.6866; 0.0957 0.7465 0.6832; 0.5616 0.1459 0.6797; 0.1278 0.2221 0.6774; 0.8939 0.3326 0.6130; 0.4592 0.4065 0.6110; 0.9241 0.8044 0.6070; 0.4888 0.8774 0.6051; 0.2572 0.9901 0.5405; 0.8215 0.0633 0.5383; 0.2871 0.4613 0.5344; 0.8518 0.5350 0.5322; 0.6194 0.6467 0.4678; 0.1842 0.7204 0.4656; 0.6498 0.1185 0.4617; 0.2141 0.1916 0.4595; 0.9825 0.3043 0.3949; 0.5472 0.3774 0.3930; 0.0121 0.7753 0.3890; 0.5774 0.8492 0.3870; 0.3435 0.9597 0.3226; 0.9096 0.0360 0.3203; 0.3755 0.4354 0.3168; 0.9375 0.5082 0.3134; 0.7051 0.6177 0.2481; 0.2741 0.6897 0.2465; 0.7288 0.0831 0.2443; 0.3116 0.1725 0.2429"}}, "run_times": ["a crystal's r²SCAN+rVV10 relaxation in VASP, with steps from PET-MAD (12 atoms): 473 s on 16 vCPUs (AMD EPYC).", "a search of the faces with the learned potential PET-MAD, 5 runs (96 to 120 atoms): 242 to 905 s each on 16 vCPUs (AMD EPYC, Intel Xeon).", "a film's r²SCAN+rVV10 relaxation in VASP, with steps from PET-MAD, 7 runs (96 to 120 atoms): 1,458 to 2,350 s each on 32 vCPUs (AMD EPYC, Intel Xeon).", "relaxations with the learned potential PET-MAD, 3 runs (96 to 120 atoms): 54 to 122 s each on 8 vCPUs (AMD EPYC).", "a film's single points in VASP, in r²SCAN+rVV10, r²SCAN, PBEsol and the LDA, with Bader's charges by critic2, 2 runs (96 to 120 atoms): 1,385 to 2,188 s each on 32 vCPUs (AMD EPYC, Intel Xeon).", "a film's one-shot HSE06 single point in VASP, after one in r²SCAN+rVV10, 2 runs (96 to 120 atoms): 2,455 to 3,254 s each on 32 vCPUs (AMD EPYC).", "a crystal's single points in VASP, in r²SCAN+rVV10, r²SCAN, PBEsol and the LDA, with Bader's charges by critic2 (12 atoms): 330 s on 8 vCPUs (AMD EPYC).", "a crystal's one-shot HSE06 single point in VASP, after one in r²SCAN+rVV10, 2 runs (12 atoms): 135 to 345 s each on 8 vCPUs (AMD EPYC).", "a crystal's single points in VASP, in r²SCAN+rVV10, r²SCAN, PBEsol and the LDA, with Bader's charges by critic2 (12 atoms): 176 s on 16 vCPUs (AMD EPYC).", "a molecule's r²SCAN+rVV10 relaxation in VASP, and its single points in the other functionals (3 atoms): 457 s on 16 vCPUs (AMD EPYC)."]}